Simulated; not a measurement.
{"formula": "CsDyZnTe3", "space_group": "Cmcm", "property": "relaxed structure and ground state", "method": {"name": "PBEsol", "program": "VASP 6.6.1", "in_general": "The crystal is relaxed with density functional theory in VASP, a plane-wave PAW code, using PBEsol, a GGA functional, with spin. DFT starts from a learned potential's guess (PET-MAD or PET-OMat) where that lies near the starting structure, and from the starting structure too where the guess goes far. A few collinear magnetic orders are tried wherever a moment survives, and the relaxation keeps the starting symmetry unless such an order lowers it. All this is at 0 K, for perfectly ordered crystals, without zero-point energy, spin–orbit coupling, a Hubbard U or long-range dispersion forces. VASP gives the energies, forces and stresses, and our own optimiser moves the atoms and the cell, with the stress corrected for the finite cutoff.", "caveats": ["Holding 4f in the core can leave false steps in formation energy against La and Lu, which keep it in the valence. We haven't measured them in PBEsol. A frozen 4f shell overstates the lanthanides' contraction. In our r²SCAN tests against measured cells, insulators' volumes were typically 2% too large with Pr or Nd and 1 to 2% too small with Dy to Tm, against 0.5% too large with Y, La or Lu.", "Spin–orbit coupling, which is left out, may narrow this gap. In our tests on 257 tellurides, pooled over methods from PBE and r²SCAN to hybrids and G₀W₀, it took 0.2 eV off the gap in the median, and up to 0.6.", "Our PAW files hold the 4f electrons of Dy in the core, as those of a trivalent ion, so its 4f moments and levels are left out unless a method treats that shell by name."]}, "notes": ["Dy is calculated as trivalent, with its 4f electrons held in the core, so their moment and levels are left out.", "Holding 4f in the core can leave false steps in formation energy against La and Lu, which keep it in the valence. We haven't measured them in PBEsol. A frozen 4f shell overstates the lanthanides' contraction. In our r²SCAN tests against measured cells, insulators' volumes were typically 2% too large with Pr or Nd and 1 to 2% too small with Dy to Tm, against 0.5% too large with Y, La or Lu."], "values": {"volume_Å3_per_atom": 34.87, "density_g_per_cm3": 5.9, "formation_energy_eV_per_atom": -1.076, "band_gap_eV": 1.23, "least_direct_gap_eV": 1.23, "magnetic_order_without_4f_moments": "none"}, "structure": {"cell": {"a": 4.338, "b": 16.796, "c": 11.487}, "sites": [["Cs", "4c", 0, 0.253, 0.25], ["Dy", "4a", 0, 0, 0], ["Zn", "4c", 0, 0.5367, 0.25], ["Te", "4c", 0, 0.9387, 0.25], ["Te", "8f", 0, 0.3783, 0.5578]], "relaxed_in": "PBEsol", "starting_structure": "a measured one from the Crystallography Open Database", "before_relaxation": {"space_group": "Cmcm", "cell": {"a": 4.384, "b": 16.709, "c": 11.619}, "sites": [["Cs", "4c", 0, 0.2558, 0.25], ["Dy", "4a", 0, 0, 0], ["Zn", "4c", 0, 0.5395, 0.25], ["Te", "4c", 0, 0.9411, 0.25], ["Te", "8f", 0, 0.3773, 0.5566]]}}, "measured": ["Measured at 153 K: a = 4.384 Å, b = 16.709 Å and c = 11.619 Å (Yao et al., Inorganic Chemistry, 2004; COD 4312033). The relaxed volume is 1.7% smaller. In the measured cell, the relaxed fractional coordinates put every atom within 0.05 Å of its measured place."], "notes_on_the_results": {"notes": ["Relaxed CsDyZnTe₃: space group Cmcm, 12 atoms in the primitive cell, 34.87 Å³ per atom, 5.90 g/cm³", "Neighbours: Cs has 8 Te (6 at 3.80 and 2 at 4.11 Å). Dy has 6 Te at 3.05 Å [DyTe₆ octahedron]. Zn has 4 Te (2 at 2.63 and 2 at 2.72 Å) [ZnTe₄ tetrahedron, angles 106 to 114°]. Te1 has 2 Zn at 2.72 Å (106° apart), 2 Dy at 3.05 Å and 2 Cs at 3.80 Å. Te2 has 1 Zn at 2.63 Å, 2 Dy at 3.05 Å and 3 Cs (2 at 3.80 and 1 at 4.11 Å). The shortest Dy–Zn distance is 3.65 Å.", "Formation energy: −1.076 eV per atom, from bcc Cs (space group Im-3m), hcp Dy (space group P6_3/mmc), hcp Zn (space group P6_3/mmc) and trigonal Te (space group P3_121).", "Magnetism: no moments survive from a start with parallel spins. Dy's 4f moment is left out, since its 4f electrons are held in the core.", "Band gap (PBEsol): 1.23 eV, direct, at Γ. Spin–orbit coupling, which is left out, may narrow this gap. In our tests on 257 tellurides, pooled over methods from PBE and r²SCAN to hybrids and G₀W₀, it took 0.2 eV off the gap in the median, and up to 0.6."]}, "run_times": {"this_calculation": ["VASP, PBEsol single point, 2 runs (12 atoms): 46 s (16 k-points, spin-polarised, light settings) and 90 s (81 k-points) on 16 vCPUs.", "The learned potential PET-OMat, finite-difference Hessian to precondition DFT's relaxation, 2 runs (12 atoms): 8 to 10 s each on 4 vCPUs (AMD EPYC).", "VASP, PBEsol relaxation, 2 runs (12 atoms): 2.3 min (16 k-points, 4 steps) and 4.5 min (81 k-points, 3 steps) on 16 vCPUs (AMD EPYC).", "VASP, PBEsol single point with band energies (12 atoms, 24 k-points, bands at 57 k-points): 2.1 min on 16 vCPUs (AMD EPYC).", "Together these used 3.0 vCPU-hours."]}}